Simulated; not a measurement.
{"formula": "YFeB4", "space_group": "Pbam", "property": "plasma frequency and Fermi velocity", "method": {"name": "r²SCAN", "program": "The DFT code and BoltzTraP2 26.3.1", "known_error": "In our tests on 28 metals, its plasma frequencies missed the measured ones by 13% in the median and were mostly too high, most of all in the magnets Fe and FeSn, at 1.7 and 2.6 times the measured."}, "notes": ["BoltzTraP2 interpolated the bands from 1820 irreducible k-points. The sums over the Fermi surface are at 300 K, without spin–orbit coupling. The plasma frequency is Drude's, unscreened. All electrons are taken to have one mean free path λ, which isn't calculated. Correlations that make electrons heavier are left out.", "These are the figures of the magnetic order that is given, and can change much with that order.", "The remaining notes are on the crystal's structure and ground state.", "r²SCAN can give a metal moments that are too large, or that the real one lacks, and can choose the wrong order."], "caution": "The crystal's structure or ground state is in some doubt; see the notes after the results.", "structure": {"cell": {"a": 5.894, "b": 11.407, "c": 3.418}, "sites": [["Y", "4g", 0.1266, 0.15, 0], ["Fe", "4g", 0.1275, 0.4155, 0], ["B", "4h", 0.0228, 0.6907, 0.5], ["B", "4h", 0.1125, 0.5465, 0.5], ["B", "4h", 0.1395, 0.9675, 0.5], ["B", "4h", 0.2189, 0.8166, 0.5]], "relaxed_in": "r²SCAN", "starting_structure": "a calculated one from the Materials Project"}, "values": {"plasma_frequency_eV": 2.09, "rms_fermi_velocity_1e5_m_per_s": 2.75, "resistivity_times_mean_free_path_1e-16_ohm_m2": 34.4, "lowest_plasma_frequency_eV": 1.71, "highest_plasma_frequency_eV": 2.47, "resistivity_times_mean_free_path_along_best_axis_1e-16_ohm_m2": 26.7, "resistivity_times_mean_free_path_along_worst_axis_1e-16_ohm_m2": 46.2}, "ground_state": {"method": "r²SCAN", "program": "dft", "energy_above_hull_meV_per_atom": 0, "magnetic_order": "antiferromagnetic", "kind_of_order_is_decided_in_this_method": false}, "notes_on_the_results": {"notes": ["The plasma frequency is 2.47 eV along c, 2.01 along a and 1.71 along b, with a root mean square of 2.09. On their own k-mesh, these sums have 0.21 states per eV and atom at the Fermi level.", "The resistivity times λ is 26.7 × 10⁻¹⁶ Ω m² along c, 35.6 along a and 46.2 along b, with a harmonic mean of 34.4.", "The remaining notes are on the crystal's structure and ground state.", "The magnetic order is undecided, since the lowest states are too close to rank with confidence."]}, "run_times": {"this_property": ["r²SCAN single point with band energies, 10 runs (24 atoms, 360 k-points, spin-polarised): from 40 s (bands at 88 k-points) to 62 s (bands at 607 k-points) on 16 vCPUs, summing to 8.5 min.", "BoltzTraP2, band interpolation and Boltzmann transport, 4 runs (24 atoms, 14 bands): from 4 s (88 irreducible k-points) to 24 s (1,820 irreducible k-points) on 4 vCPUs (AMD EPYC), summing to 38 s.", "Together these used 2.3 vCPU-hours."]}}